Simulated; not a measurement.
{"formula": "BiMnS2Br", "space_group": "C2/m", "property": "dielectric response", "method": {"name": "r²SCAN finite displacements for the vibrations and the Born charges, by forces and Berry phases, and PBEsol+U (U = 3.9 eV on Mn) perturbation theory for the electronic permittivity, at 0 K, in its magnetic order and averaged over that order's domains", "program": "dft", "known_error": "In our tests on magnetic insulators, nearly all with a U, PBEsol's electronic permittivity on its own structures was typically 17% above the measured one (17 crystals, whose mean errors ran from 5 to 40%), and in CrN, where it stood in as it does here, both permittivities were about 35% above those of one measured film."}, "notes": ["The indices and the reflectance, at normal incidence, hold well below the gap and above the vibrations, and the polarisability is by Clausius and Mossotti's relation. A single permittivity is a mean over directions, and the single index and the reflectance follow from the mean electronic permittivity. The principal indices are listed lowest first, and the birefringence is their spread.", "Tensors have x along a and y in the plane of a and b, and a Born tensor is that of the atom at its site's listed position, with a row for each direction of the field. An element's sites are numbered in the structure's order.", "The listed frequencies are harmonic, at Γ and transverse, with each degenerate set given once. Stability away from Γ wasn't calculated.", "The values leave out spin–orbit coupling.", "The remaining notes are on the crystal's structure and ground state.", "Without spin–orbit coupling, the gap in r²SCAN of a compound of Pb, Bi or Po can be far wider than the real one, as it is in PbTe and Bi₂Te₃.", "With spin–orbit coupling a gap in r²SCAN is usually too narrow, so it needn't be nearer the real one than the gap without.", "r²SCAN can choose the wrong magnetic order, or give one to a crystal that really has none."], "caution": "Some of these results are doubtful; see the notes after them.", "values": {"static_permittivity": 30.2, "electronic_permittivity": 8.46, "ionic_permittivity": 21.7, "refractive_index": 2.91, "principal_refractive_indices": [2.689, 2.906, 3.116], "birefringence": 0.427, "reflectance_below_the_gap": 0.239, "electronic_polarisability_Å3_per_formula_unit": 20.2, "static_permittivity_tensor": [[25.2, 0, 6.0], [0, 44.8, 0], [6.0, 0, 20.5]], "electronic_permittivity_tensor": [[7.99, 0, 0.59], [0, 9.71, 0], [0.59, 0, 7.69]], "born_charges_e": [{"site": "Bi", "mean": 4.25, "tensor": [[3.38, 0, 0.52], [0, 5.73, 0], [0.54, 0, 3.63]]}, {"site": "Mn1", "mean": 2.74, "tensor": [[3.78, 0, -0.86], [0, 2.94, 0], [-0.48, 0, 1.51]]}, {"site": "Mn2", "mean": 2.89, "tensor": [[2.62, 0, 0.94], [0, 2.72, 0], [0.2, 0, 3.32]]}, {"site": "S1", "mean": -2.58, "tensor": [[-2.19, 0, -0.27], [0, -3.5, 0], [-0.6, 0, -2.06]]}, {"site": "S2", "mean": -2.67, "tensor": [[-2.74, 0, -0.54], [0, -3.21, 0], [-0.21, 0, -2.06]]}, {"site": "Br", "mean": -1.8, "tensor": [[-1.65, 0, 0.26], [0, -1.85, 0], [0.41, 0, -1.92]]}], "infrared_active_frequencies_cm-1": [49, 59, 64, 82, 104, 126, 128, 137, 137, 163, 194, 230, 255, 276, 304], "permittivity_that_each_adds": [3.88, 1.33, 2.9, 0.13, 0.31, 0.67, 7.42, 3.47, 0.05, 0.49, 0.06, 0.22, 0.2, 0.53, 0.03], "other_optical_frequencies_cm-1": [37, 63, 83, 87, 95, 138, 176, 191, 225, 263, 279, 290], "highest_polar_longitudinal_frequency_cm-1": 311}, "structure": {"cell": {"a": 12.711, "b": 3.938, "c": 9.492, "beta": 91.71}, "sites": [["Bi", "4i", 0.287, 0, 0.1975], ["Mn", "2a", 0, 0, 0], ["Mn", "2c", 0, 0, 0.5], ["S", "4i", 0.0709, 0, 0.7552], ["S", "4i", 0.3629, 0, 0.9462], ["Br", "4i", 0.3652, 0, 0.5633]], "relaxed_in": "r²SCAN", "starting_structure": "a calculated one from the Materials Project"}, "ground_state": {"method": "r²SCAN", "program": "dft", "energy_above_hull_meV_per_atom": 0, "magnetic_order": "antiferromagnetic"}, "notes_on_the_results": {"notes": ["Those differ slightly, which adds to the error of any difference between the runs, and can by itself fail a check.", "Perturbation theory here doesn't take r²SCAN with spin, so the electronic permittivity is PBEsol+U's, on the same structure. HSE06 gave no electronic permittivity. The response to a field didn't converge with the k-points of our usual mesh, and no finer one was run. So PBEsol stood in for HSE06, with a U of 3.9 eV on Mn. In our tests PBEsol+U's value was 8 to 34% above HSE06's in seven magnets, and 81% in one with a narrow gap, so it doesn't compare well with another crystal's in HSE06.", "Of the 21.7 that the ions add to the mean permittivity, 7.42 comes from the vibration at 128 cm⁻¹ (kinetic energy 61% S and 34% Mn), 3.88 from that at 49 cm⁻¹ (47% Br, 32% Bi and 22% Mn) and 3.47 from that at 137 cm⁻¹ (56% S and 42% Mn). The polar vibrations' mean frequency, weighted by what each adds and taken over inverse squares, is 79 cm⁻¹.", "The lowest optical vibration's kinetic energy is 96% Bi, and the highest one's 91% S.", "The structure's symmetry forbids piezoelectricity.", "For comparison, the crystal was relaxed again and calculated wholly in PBEsol, with a U of 3.9 eV on Mn. Its volume there is 2.5% smaller. Its gap on the k-mesh is then 1.77 eV. That gives a mean electronic permittivity of 8.74 and a static one of 28.8, with the lowest vibration at 39 cm⁻¹. That relaxation, and any run in PBEsol with phonons or Berry phases, count in this record's times, but not in its values.", "A separate calculation in HSE06, on the structure that is given, and free to go on to a finer k-mesh, gave a mean electronic permittivity of 7.26."]}, "run_times": {"this_property": ["r²SCAN finite-difference Γ-point phonons with their ground state (20 atoms, 36 k-points, spin-polarised): 7.0 min on 16 vCPUs (AMD EPYC).", "r²SCAN single point with Berry-phase polarisation, 31 runs (20 atoms, 60 k-points, spin-polarised): 14 to 42 s each on 16 vCPUs (AMD EPYC), summing to 16 min.", "HSE06 single point (20 atoms, 12 k-points, spin-polarised): 39 s on 16 vCPUs (AMD EPYC).", "HSE06 DFPT permittivity and Born charges with their ground state (20 atoms, 12 k-points, spin-polarised): 32 min on 32 vCPUs (AMD EPYC).", "PBEsol+U single point (20 atoms, 24 k-points, spin-polarised): 20 s on 4 vCPUs (AMD EPYC).", "PBEsol+U single point, 2 runs (20 atoms, 80 k-points, spin-polarised): 17 to 18 s each on 16 vCPUs (AMD EPYC).", "PBEsol+U single point with band energies, 4 runs (20 atoms, 80 k-points, spin-polarised): from 25 s (bands at 30 k-points) to 49 s (bands at 109 k-points) on 16 vCPUs (AMD EPYC), summing to 2.3 min.", "PBEsol+U DFPT permittivity and Born charges with their ground state (20 atoms, 12 k-points, spin-polarised): 1.9 min on 16 vCPUs (AMD EPYC).", "PBEsol+U DFPT permittivity and Born charges with their ground state (20 atoms, 36 k-points, further k-points of its own for the field's response, spin-polarised): 89 s on 16 vCPUs (AMD EPYC).", "PBEsol+U relaxation (20 atoms, 24 k-points, spin-polarised, 9 steps): 21 s on 16 vCPUs (AMD EPYC).", "PBEsol+U DFPT Γ-point phonons, permittivity and Born charges with their ground state (20 atoms, 48 k-points, further k-points of its own for the field's response, spin-polarised): 4.9 min on 16 vCPUs (AMD EPYC).", "Together these used 26 vCPU-hours."]}}